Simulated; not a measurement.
{"formula": "Nd2O2Te", "space_group": "I4/mmm", "property": "Seebeck coefficient against doping and temperature", "of": {"carriers": "holes"}, "method": {"name": "Boltzmann equation at a constant relaxation time, on r²SCAN's bands with spin–orbit coupling", "program": "VASP 6.6.1 and BoltzTraP2 26.3.1", "known_error": "In our only tests with gaps over 1 eV in r²SCAN, on three oxides and TiCoSb, whose gaps reach 2.2 eV, it fell short of all 14 measured coefficients, typically by a third."}, "notes": ["The bands are VASP's, with its own PAW files, since our DFT code can't give spin–orbit coupling with the PAW files that we made to hold 4f in the core. So their gap without the coupling can differ from the ground state's.", "BoltzTraP2 interpolated the bands from 384 k-points that symmetry leaves distinct, and misses further points near the edges by about 1 meV.", "Each mass is that of one parabolic band with as many holes and the same conductivity or Seebeck coefficient.", "The values without an axis are for grains of all orientations side by side.", "While one sign of carrier conducts, the coefficient depends on how the relaxation time changes with energy, and not on its length. The second set of values has scattering in proportion to the density of states, which in doped crystals missed measurements by more, nearly always falling short, and sometimes had the wrong sign.", "The highest power factor is sought among the dopings of 10¹⁷ to 10²¹ per cm³ that give the coefficient the carriers' own sign, and leave the Fermi level within 0.5 eV of the gap.", "Doping only moves the Fermi level in the static crystal's bands, which is crude at 10²¹ per cm³. Phonon drag and polarons are left out, and whether the crystal can be so doped or so heated isn't calculated.", "The remaining notes are on the crystal's structure and ground state.", "Nd is calculated as trivalent, with its 4f electrons held in the core, so their moment and levels are left out. Its PAW file is pslibrary's, regenerated with an added f projector that was set by agreement with VASP.", "The gap in r²SCAN is typically 20 to 30% too narrow, by our tests.", "With spin–orbit coupling a gap in r²SCAN is usually too narrow, so it needn't be nearer the real one than the gap without.", "The ground state's values with spin–orbit coupling are our DFT code's without it, plus the changes that VASP finds in r²SCAN, since our DFT code can't add it with our PAW files that hold 4f electrons in the core."], "caution": "Some of these results are doubtful; see the notes after them.", "values": {"net_doping_per_cm3": [1e+18, 1e+19, 1e+20, 1e+21], "seebeck_coefficient_microvolt_per_K": {"300 K": [608, 415, 242, 91], "600 K": [722, 523, 328, 141], "900 K": [762, 564, 366, 171]}, "seebeck_coefficient_with_scattering_by_density_of_states_microvolt_per_K": {"300 K": [431, 240, 101, 72], "600 K": [612, 416, 236, 121], "900 K": [706, 509, 318, 161]}, "seebeck_coefficient_by_axis_microvolt_per_K": {"a": {"300 K": [608, 415, 243, 92], "600 K": [723, 525, 330, 143], "900 K": [764, 566, 368, 173]}, "c": {"300 K": [606, 412, 232, 70], "600 K": [693, 495, 298, 104], "900 K": [722, 523, 325, 122]}}, "conductivity_over_relaxation_time_1e18_per_ohm_m_s": {"300 K": [0.053, 0.52, 5.1, 47], "600 K": [0.048, 0.47, 4.7, 44], "900 K": [0.044, 0.44, 4.4, 42]}, "conductivity_over_relaxation_time_by_axis_1e18_per_ohm_m_s": {"a": {"300 K": [0.074, 0.74, 7.2, 66], "600 K": [0.067, 0.67, 6.7, 63], "900 K": [0.063, 0.63, 6.3, 60]}, "c": {"300 K": [0.01, 0.1, 1.0, 8.0], "600 K": [0.0082, 0.082, 0.8, 6.5], "900 K": [0.0065, 0.065, 0.64, 5.3]}}, "undoped_seebeck_coefficient_microvolt_per_K": {"900 K": 724}, "undoped_seebeck_coefficient_with_scattering_by_density_of_states_microvolt_per_K": {"900 K": 687}, "undoped_seebeck_coefficient_by_axis_microvolt_per_K": {"a": {"900 K": 722}, "c": {"900 K": 749}}, "undoped_conductivity_over_relaxation_time_1e18_per_ohm_m_s": {"900 K": 0.00022}, "undoped_conductivity_over_relaxation_time_by_axis_1e18_per_ohm_m_s": {"a": {"900 K": 0.00032}, "c": {"900 K": 3.2e-05}}, "undoped_carriers_of_each_sign_per_cm3": {"900 K": 4000000000000000.0}, "fermi_level_below_the_valence_band_top_eV": {"300 K": [-0.09, -0.03, 0.04, 0.14], "600 K": [-0.27, -0.15, -0.03, 0.13], "900 K": [-0.47, -0.29, -0.11, 0.1]}, "conductivity_mass_in_electron_masses": {"300 K": [0.53, 0.54, 0.55, 0.6], "600 K": [0.59, 0.59, 0.6, 0.63], "900 K": [0.64, 0.64, 0.64, 0.67]}, "seebeck_mass_in_electron_masses": {"300 K": [2.4, 2.5, 3.0, 3.2], "600 K": [2.9, 2.9, 3.0, 2.8], "900 K": [2.7, 2.7, 2.7, 2.5]}, "highest_power_factor_over_relaxation_time_1e10_W_per_m_K2_s": {"300 K": 45, "600 K": 91, "900 K": 120}, "doping_at_that_power_factor_per_cm3": {"300 K": 5e+20, "600 K": 7e+20, "900 K": 9e+20}, "seebeck_coefficient_at_that_power_factor_microvolt_per_K": {"300 K": 135, "600 K": 166, "900 K": 177}, "gap_of_these_bands_eV": 1.88}, "structure": {"cell": {"a": 4.061, "c": 12.943}, "sites": [["Nd", "4e", 0, 0, 0.34], ["O", "4d", 0, 0.5, 0.25], ["Te", "2a", 0, 0, 0]], "relaxed_in": "r²SCAN", "starting_structure": "a measured one from the Crystallography Open Database"}, "ground_state": {"method": "r²SCAN", "program": "our DFT code", "energy_above_hull_meV_per_atom": 0, "magnetic_order_without_4f_moments": "none"}, "notes_on_the_results": {"notes": ["The bands have a gap of 1.88 eV, against a gap of 1.98 eV without spin–orbit coupling. The 4f electrons of Nd are held in the core. That leaves out their moments, which would scatter the carriers, and their levels, which may lie in the gap and trap them.", "Within 0.3 eV of their top, the valence bands have maxima at Γ (one valley) and at a point near k = (0.35, 0, 0) (4 valleys, 0.05 eV lower). Here k is in the reciprocal axes of the conventional cell. Valleys with a barrier of under 15 meV between them count as one.", "The undoped values hang on the gap, and the coefficient above all on the assumption that electrons and holes have the same relaxation time. At 900 K they hold only for a perfect crystal, since a real one's defects can outnumber so few carriers. At 900 K the coefficient can be tens of μV/K off, since the sums count no state over 18 kT from the Fermi level. At 300 and 600 K the gap is too wide for the sums to give them.", "The remaining notes are on the crystal's structure and ground state.", "The ground state's band edges weren't searched for again with spin–orbit coupling, so its gap with that may be too wide."]}, "run_times": {"this_property": ["VASP, r²SCAN single point, 2 runs (5 atoms): 20 s (75 k-points, light settings) and 49 s (243 k-points) on 4 vCPUs.", "VASP, r²SCAN single point with band energies (5 atoms, 100 k-points, bands at 109 k-points): 82 s on 4 vCPUs (AMD EPYC).", "VASP, r²SCAN+SOC single point with band energies, 3 runs (5 atoms, 100 k-points): from 5.5 min (bands at 48 k-points) to 23 min (bands at 196 k-points) on 4 vCPUs, summing to 50 min.", "BoltzTraP2, band interpolation and Boltzmann transport (5 atoms, 4 bands, 384 irreducible k-points): 5 s on 4 vCPUs (AMD EPYC).", "BoltzTraP2, band interpolation and search for valleys (5 atoms, 4 bands, 384 irreducible k-points): 4 s on 4 vCPUs (AMD EPYC).", "Together these used 3.5 vCPU-hours."]}}